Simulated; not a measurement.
{"formula": "CuInO2", "space_group": "P6_3/mmc", "property": "effective masses", "method": {"name": "r²SCAN without spin–orbit coupling or phonons, as the bare bands' conductivity masses, averaged over each edge's carriers at 300 K", "program": "The DFT code and BoltzTraP2 26.3.1"}, "notes": ["A carrier's mass is the harmonic mean over directions.", "The distance to the next band is the least at one k-point, among the states within 0.1 eV of the edge.", "The remaining notes are on the crystal's structure and ground state.", "r²SCAN binds monovalent Cu in oxides too weakly against divalent Cu and the metal, by about 0.1 eV for each Cu atom in our test against measurement. So it makes Cu₂O unstable against CuO and Cu, though the real one is stable.", "r²SCAN puts Cu's and Ag's filled d levels too high, so such a compound's gap is typically 0.8 to 1.5 eV too narrow, and can close."], "caution": "Some of these results are doubtful; see the notes after them.", "values": {"electron_mass_mₑ": 0.51, "electron_masses_by_direction_mₑ": {"in the ab plane": 0.48, "along c": 0.58}, "electron_density_of_states_mass_mₑ": 0.51, "effective_density_of_conduction_states_at_300_K_per_cm3": 9.1e+18, "conduction_bottom_at": "Γ", "distance_to_the_next_conduction_band_eV": 0.72, "hole_mass_mₑ": 3.0, "hole_masses_by_direction_mₑ": {"in the ab plane": 2.3, "along c": 8.0}, "hole_density_of_states_mass_mₑ": 11, "effective_density_of_valence_states_at_300_K_per_cm3": 8.8e+20, "valence_top_at": "H", "distance_to_the_next_valence_band_eV": 0.0}, "structure": {"cell": {"a": 3.307, "c": 11.545}, "sites": [["Cu", "2c", "1/3", "2/3", 0.25], ["In", "2a", 0, 0, 0], ["O", "4f", "1/3", "2/3", 0.0916]], "relaxed_in": "r²SCAN", "starting_structure": "a calculated one from the Open Quantum Materials Database"}, "ground_state": {"method": "r²SCAN", "program": "dft", "energy_above_hull_meV_per_atom": 21, "magnetic_order": "none"}, "notes_on_the_results": {"notes": ["Two bands meet at the valence top.", "The gap of these bands, 0.67 eV, is well under HSE06's with spin–orbit coupling, 1.67, so their edges may be other states than the real ones, or have other shapes."], "on_the_method": {"known_error": "We have no test on bands as narrow as its holes', whose masses depend strongly on the functional, and whose real carriers often hop as small polarons."}}, "run_times": {"this_property": ["r²SCAN single point with band energies, 4 runs (8 atoms, 300 k-points): from 5 s (bands at 1 k-point) to 16 s (bands at 176 k-points) on 4 vCPUs (AMD EPYC), summing to 37 s.", "r²SCAN single point with band energies, 2 runs (8 atoms, 300 k-points, bands at 320 k-points): 6 to 7 s each on 16 vCPUs (AMD EPYC).", "BoltzTraP2, band interpolation and Boltzmann transport (8 atoms, 5 bands, 263 irreducible k-points): 6 s on 4 vCPUs (Intel Xeon).", "Together these used 6.3 vCPU-minutes."]}}